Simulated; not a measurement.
{"formula": "Ca2Ni5Cu5", "space_group": "Pmmm", "property": "magnetic moments under pressure", "method": {"name": "r²SCAN, from cells of slightly less and more volume with the shape and atoms relaxed, at 0 K", "program": "dft", "known_error": "In our tests of r²SCAN on three strongly magnetic metals, the net moment's fall with pressure was within 12% of the measured one in two of them, but three times too small in YFe₂, and in 29 crystals whose d ln m/d ln V was 1 or more, another meta-GGA found no magnetic order in half, and typically differed by a factor of two in the rest."}, "caution": "The crystal's structure or ground state is in some doubt; see the notes after the results.", "values": {"log_moment_slope_with_log_volume": 4.65, "hydrostatic_bulk_modulus_GPa": 123}, "structure": {"cell": {"a": 3.95, "b": 4.911, "c": 8.592}, "sites": [["Ca", "1a", 0, 0, 0], ["Ca", "1g", 0, 0.5, 0.5], ["Ni", "1d", 0.5, 0, 0.5], ["Ni", "4v", 0.5, 0.2509, 0.2534], ["Cu", "1f", 0.5, 0.5, 0], ["Cu", "2q", 0, 0, 0.3328], ["Cu", "2r", 0, 0.5, 0.173]], "relaxed_in": "r²SCAN", "starting_structure": "a calculated one from the Open Quantum Materials Database"}, "ground_state": {"method": "r²SCAN", "program": "dft", "energy_above_hull_meV_per_atom": 2, "magnetic_order": "antiferromagnetic", "kind_of_order_is_decided_in_this_method": false}, "notes_on_the_results": {"notes": ["With 2% less and more volume (steps of 0.02 in ln V), and the shape and atoms relaxed, in the same magnetic order, the pressure changes by +2.57 and −2.34 GPa, which is a bulk modulus of 123 GPa. Each 1% of volume changes a by 0.24%, b by 0.36% and c by 0.41%.", "The integral of the spin density's size, which is 0.08 μB per atom, changes by −9.06% when squeezed and by +9.54% when stretched, so d ln m/d ln V is 4.65.", "The remaining notes are on the crystal's structure and ground state.", "The magnetic order is undecided, since the lowest states are too close to rank with confidence. DFT often gives a metal weak moments that the real one lacks, so this one's may not be real."]}, "run_times": {"this_property": ["r²SCAN relaxation in a fixed cell, 6 runs (24 atoms, 280 k-points, spin-polarised): from 45 s (2 steps) to 5.0 min (3 steps) on 16 vCPUs, summing to 18 min."]}}